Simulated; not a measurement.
{"formula": "Mg2NiIn", "space_group": "P6_3/mmc", "property": "optical response and colour of a metal", "method": {"name": "r²SCAN", "program": "dft", "known_error": "In our tests on 21 metals, its reflectance near 633 nm missed the measured one by 4 percentage points in the median, but by 19 to 28 in copper, TiN and AuAl₂, and in an earlier test by 38 in VN."}, "notes": ["The spectrum is that of independent particles, without local fields or spin–orbit coupling. The free electrons' damping isn't calculated, but taken as 0.1 eV. The transitions between bands are smeared by 0.1 eV, and their lifetimes, which would smooth peaks and dips, are left out.", "A reflectance is a flat surface's at normal incidence, and the colour is that of its mirror reflection in daylight. They and ε are means over polarisations. The film is free-standing and has that mean ε, and the sunlight is AM1.5G. The sphere is far smaller than the wavelength, and a value for a range is a mean over photon energy. The dip is the lowest clear local minimum from 390 to 750 nm, and its place is only rough.", "The lowest plasmon is taken as the first energy at which ε₁ rises through zero with an ε₂ under 2, or under 5 if that zero is sharp. The strongest peak of energy loss can lie far higher. Over 8 eV ε₁ often grazes zero, so the plasmon can be many eV wide, and another zero could have counted. Its energy hasn't been tested against measurement."], "structure": {"cell": {"a": 4.485, "c": 8.423}, "sites": [["Mg", "4f", "1/3", "2/3", 0.577], ["Ni", "2c", "1/3", "2/3", 0.25], ["In", "2b", 0, 0, 0.25]], "relaxed_in": "r²SCAN", "starting_structure": "a calculated one from the Open Quantum Materials Database"}, "values": {"unscreened_plasma_energy_of_free_electrons_eV": 5.43, "least_unscreened_plasma_energy_over_polarisations_eV": 3.98, "polarisation_of_plasmon_and_onset": "across c", "lowest_plasmon_eV": 12.56, "interband_onset_eV": null, "reflectance_percent": {"450 nm": 61, "550 nm": 55, "633 nm": 56, "650 nm": 57}, "permittivity_at_633_nm": {"ε1": -3.0, "ε2": 19}, "dip_in_reflectance": {"wavelength_nm": 510, "reflectance_percent": 53}, "interband_ε2": {"0.5 eV": 46, "0.75 eV": 18, "1 eV": 12, "1.25 eV": 16, "1.5 eV": 31, "2 eV": 19, "3 eV": 15, "5 eV": 4.6}, "plasmonic_quality_−ε1/ε2_at_633_nm": 0.16, "colour_CIELAB": {"L*": 79, "a*": 4, "b*": -5, "C*": 6}, "sunlight_absorbed_by_an_opaque_piece_percent": 38, "daylight_through_a_10_nm_film_percent": 23, "width_of_hyperbolic_range_eV": 0.11, "absorption_of_a_small_sphere_in_water_um2_per_um3": {"400 to 700 nm": 13, "700 to 1350 nm": 5.2}, "mean_interband_ε2_from_800_to_2500_nm": 21}, "ground_state": {"method": "r²SCAN", "program": "dft", "energy_above_hull_meV_per_atom": 3, "magnetic_order": "none"}, "notes_on_the_results": {"notes": ["The free electrons' plasma energy is 5.43 eV (6.0 across c and 4.0 along c). The plasmon is given for light polarised across c, where the crystal conducts best. That polarisation's ε₁ first rises through zero at 2.29 eV, but with an ε₂ of 18 that is too damped to count as a plasmon. The lowest zero that is sharp, or has little loss, is the plasmon at 12.56 eV.", "Up to 8 eV, the mean ε₂ of the transitions between bands has local peaks of 31 at 1.6 eV and 23 at 2.7 eV. For light polarised across c, the ε₂ of the transitions between bands is already over 1 at 0.3 eV, the lowest energy that is looked at, so no onset is given. A clear window, in which it stays under 1 just above the plasmon, is looked for only where the plasmon lies under 5 eV.", "At 633 nm, depending on the polarisation, it reflects 52% across c and 62% along c, a contrast of 10 points.", "The absorption of a small sphere of it in water has no strong, clear peak between 0.5 and 5 eV, but rises to 106 μm² per μm³ by 5 eV. The sphere's plasmon needs ε₁ near −3.5 and a small ε₂.", "From 1.02 eV to 1.13 eV the crystal is hyperbolic: ε₁ is negative for one polarisation and positive for another, and in both larger in size than ε₂. The loss matters least at 1.07 eV, where ε is −21 + 16i across c and 15 + 12i along c. Its lower end is set by the positive ε₁, and just beyond it ε is 12 + 12i along c. Its upper end is set by the negative ε₁, and just beyond it ε is −15 + 16i across c."]}, "run_times": {"this_property": ["r²SCAN single point with independent-particle optics (8 atoms, 500 k-points, 54 empty bands, k·p interpolation between the k-points): 8.0 min on 4 vCPUs (AMD EPYC)."]}}